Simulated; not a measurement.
{"formula": "Ni2Pd9Pt", "space_group": "P4/mmm", "property": "magnetic moments under pressure", "method": {"name": "r²SCAN, from cells of slightly less and more volume with the shape and atoms relaxed, at 0 K", "program": "dft", "known_error": "In our tests of r²SCAN on three strongly magnetic metals, the net moment's fall with pressure was within 12% of the measured one in two of them, but three times too small in YFe₂, and in 29 crystals whose d ln m/d ln V was 1 or more, another meta-GGA found no magnetic order in half, and typically differed by a factor of two in the rest."}, "notes": ["The values leave out spin–orbit coupling.", "The remaining notes are on the crystal's structure and ground state.", "r²SCAN can give a metal moments that are too large, or that the real one lacks, and can choose the wrong order."], "caution": "Some of these results are doubtful; see the notes after them.", "structure": {"cell": {"a": 3.864, "c": 11.597}, "sites": [["Ni", "2g", 0, 0, 0.3348], ["Pd", "1c", 0.5, 0.5, 0], ["Pd", "2e", 0, 0.5, 0.5], ["Pd", "2h", 0.5, 0.5, 0.3367], ["Pd", "4i", 0, 0.5, 0.1733], ["Pt", "1a", 0, 0, 0]], "relaxed_in": "r²SCAN", "starting_structure": "a calculated one from the Alexandria database"}, "values": {"log_moment_slope_with_log_volume": 0.64, "hydrostatic_bulk_modulus_GPa": 185}, "ground_state": {"method": "r²SCAN", "program": "dft", "energy_above_hull_meV_per_atom": 34, "magnetic_order": "ferromagnetic", "kind_of_order_is_decided_in_this_method": false}, "notes_on_the_results": {"notes": ["With 2% less and more volume (steps of 0.02 in ln V), and the shape and atoms relaxed, in the same magnetic order, the pressure changes by +3.90 and −3.50 GPa, which is a bulk modulus of 185 GPa. Each 1% of volume changes a by 0.32% and c by 0.35%.", "The integral of the spin density's size, which is 0.52 μB per atom, changes by −1.39% when squeezed and by +1.18% when stretched, so d ln m/d ln V is 0.64. The net moment changes by −0.076 and +0.064 μB per formula unit.", "Its elastic constants didn't settle whether the structure is mechanically stable, and these results are for it with its symmetry kept.", "The remaining notes are on the crystal's structure and ground state.", "A distortion to a lower symmetry shifts atoms by up to 0.02 Å, which is averaged out in the structure that is given."]}, "run_times": {"this_property": ["r²SCAN relaxation in a fixed cell, 6 runs (48 atoms, 162 k-points, spin-polarised): from 2.6 min (1 step) to 11 min (3 steps) on 16 vCPUs, summing to 27 min."]}}